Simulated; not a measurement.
{"formula": "Zr4BS3", "space_group": "Cmmm", "property": "orbital make-up of the electronic states", "method": {"name": "r²SCAN, with Löwdin's projections of the states", "program": "our DFT code", "known_error": "In our tests on 61 crystals, our DFT code and VASP agreed within 0.05 eV on a centre and 1 point on a share nine times in ten, but another choice of orbitals often changes a share by 10 to 60% of itself, and typically moves a centre by 0.1 eV, or by 0.3 for an early metal's d and 0.7 for a metal's p."}, "notes": ["Our DFT code projects the states on free atoms' orbitals, made orthogonal by Löwdin's method, and our own script averages over energy, so counts and shares are approximate.", "A shell's centre is the mean energy of the middle 80% of its filled states, over all its element's atoms, and its marks are the means around their 10% and 90% points. Its count includes its share of the bonds, so a formally empty shell has one too.", "Energies are from the Fermi level, and states are counted down to −17 eV. A shell may have gaps between its marks, so its centre is a mean and needn't be a level. Weight in a distant band can pull a mark far out, and the centre too.", "Densities of states are of both spins, and are converged to about 5%, except beside narrow peaks and in dips. Those at the Fermi level are averaged over about 0.1 eV, so beside a steep edge they take in its tail.", "The rest of the states lies in shells that aren't named, such as most elements' outer s, or in no orbital, as between the atoms. Most metals' empty p shells aren't projected on, so their neighbours' counts and shares take in part of that weight."], "structure": {"cell": {"a": 7.438, "b": 10.417, "c": 3.603}, "sites": [["Zr", "4g", 0.2856, 0, 0], ["Zr", "4j", 0, 0.2776, 0.5], ["B", "2c", 0.5, 0, 0.5], ["S", "2d", 0, 0, 0.5], ["S", "4e", 0.25, 0.25, 0]], "relaxed_in": "r²SCAN", "starting_structure": "a calculated one from the Alexandria database"}, "values": {"filled_shells": {"Zr 4d": {"electrons_per_atom": 3.0, "centre_eV": -3.41, "lower_mark_eV": -8.5, "upper_mark_eV": -0.5}, "B 2p": {"electrons_per_atom": 2.6, "centre_eV": -2.65, "lower_mark_eV": -3.9, "upper_mark_eV": -1.8}, "S 3p": {"electrons_per_atom": 4.6, "centre_eV": -5.63, "lower_mark_eV": -7.1, "upper_mark_eV": -3.8}}, "states_at_the_fermi_level_per_eV_per_atom": 0.38, "mean_states_per_eV_per_atom_in_ranges_from_the_fermi_level": {"−1.5 to 0 eV": 0.34, "−0.3 to 0 eV": 0.39, "0 to 0.3 eV": 0.33, "0 to 1.5 eV": 0.59}, "shares_at_the_fermi_level_percent": {"Zr 4d": 89, "S 3p": 5, "B 2p": 1, "the rest": 5}, "states_at_the_fermi_level_per_eV_per_atom_of_its_element": {"Zr 4d": 0.68, "B 2p": 0.038, "S 3p": 0.053}}, "ground_state": {"method": "r²SCAN", "program": "our DFT code", "energy_above_hull_meV_per_atom": 70, "magnetic_order": "none"}, "notes_on_the_results": {"notes": ["Within 1.5 eV of the Fermi level the density of states, per eV and atom and averaged over about 0.1 eV, is highest (0.81) at the upper end of that range. Within 1.5 eV of the Fermi level it is lowest (0.27) at the lower end of that range."]}, "run_times": {"this_property": ["Our DFT code, r²SCAN single point with density of states (8 atoms, 360 k-points, 2,178-point k-mesh for the density of states): 14 s on 16 vCPUs (AMD EPYC)."]}}